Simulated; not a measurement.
{"formula": "Ga4Sb3As", "space_group": "P-43m", "property": "point defect", "of": {"defect": "O on As's site"}, "method": {"name": "r²SCAN+rVV10 supercell at one k-point, searched from several starting structures in PBEsol, corrected for its size, and set against HSE06's band edges", "program": "VASP 6.6.1, with our DFT code for the band edges and the permittivity, and pydefect 0.10.1 for the correction", "known_error": "Twenty donors' levels were 0.15 eV from measured ones on average, but the seven deeper than 0.1 eV were 0.4 off and the worst 1.4; formation energies were 0.5 eV off for Schottky and Frenkel pairs, nearly all in halides, and a like calculation of neutral oxygen vacancies was 0.8 eV off."}, "notes": ["Charges from +1 to −1 were calculated, in a supercell of 48 atoms whose images lie 10.4 Å apart. There, at one mean-value k-point, away from Γ, VASP relaxed nine defect structures with PBEsol, and then, with r²SCAN+rVV10, the best at each charge that the defect held. A relaxation stops, often at its first step in the second functional, once it is predicted to gain under 4 meV more in the first or 8 meV in the second, and that gain is counted. One that runs out of steps may have up to 50 meV left. The size correction (after Kumagai and Oba) uses a static permittivity of 14.5, from our DFT code's perturbation theory with r²SCAN. That functional gives this crystal a direct gap of only 0.37 eV, so the permittivity is a rough one, from a coarse k-mesh that avoids the points of high symmetry.", "O₂ is taken as no richer than at 1000 K and 1 bar, and all else is at 0 K.", "The remaining notes are on the crystal's structure and ground state.", "With spin–orbit coupling a gap in r²SCAN+rVV10 is usually too narrow, so it needn't be nearer the real one than the gap without."], "caution": "Some of these results are doubtful; see the notes after them.", "values": {"host_band_gap_eV": 0.47, "stable_charges": [1, 0, -1], "transition_levels": [{"charges": "+1/0", "above_valence_band_eV": 0.23, "below_conduction_band_eV": 0.24}, {"charges": "0/-1", "above_valence_band_eV": 0.3, "below_conduction_band_eV": 0.17}], "formation_energy_with_fermi_level_at_valence_band_top_eV": {"+1": 2.83, "0": 3.06, "-1": 3.36}, "formation_energy_with_fermi_level_in_mid_gap_eV": 3.06, "growth_for_these_energies": {"favours_the_defect": "most", "chemical_potentials_from_elements_at_0_K_eV": {"O": -3.59, "As": -0.88}, "in_equilibrium_with": ["the phases into which the crystal would decompose, in its place", "solid GaSb from the Materials Project", "solid GaO from our own calculations"]}, "unpaired_electrons": {"+1": 0, "0": 1, "-1": 0}, "capture_of_a_carrier": {"charge_before": 1, "captures": "electron", "zero_phonon_line_eV": 0.24, "relaxation_energy_eV": 0.04, "mean_phonon_energy_meV": null, "huang_rhys_factor": null, "classical_barrier_to_nonradiative_capture_eV": null, "emission_peak_if_radiative_eV": 0.2, "emission_width_at_300_K_eV": 0.1}}, "structure": {"cell": {"a": 5.993}, "sites": [["Ga", "4e", 0.241, 0.241, 0.241], ["Sb", "3c", 0, 0.5, 0.5], ["As", "1a", 0, 0, 0]], "relaxed_in": "r²SCAN+rVV10", "starting_structure": "an ordered model of a disordered alloy, made by putting other elements into a structure from the Materials Project or the Crystallography Open Database and relaxing it with the learned potential PET-OMat"}, "ground_state": {"method": "r²SCAN+rVV10", "program": "our DFT code", "energy_above_hull_meV_per_atom": 24, "magnetic_order": "none"}, "notes_on_the_results": {"notes": ["Aligned by the mean electrostatic potential, HSE06's valence-band top lies 0.14 eV below r²SCAN+rVV10's, and its conduction-band bottom 0.23 eV above r²SCAN+rVV10's, whose gap is 0.10 eV with the supercell's settings. Spin–orbit coupling is left out, and may narrow that gap by up to a few tenths of an eV. Unless it is said below, a deep level stays put while those edges move, so its depth changes by that edge's shift.", "At a charge of +1, it has 4 Ga at 2.16 to 2.21 Å, where As had 4 Ga at 2.50 Å. At a charge of 0, with one unpaired electron and 45% of the atoms' spin on four Ga and three As, it has 4 Ga at 2.15 to 2.19 Å, where As had 4 Ga at 2.50 Å. At a charge of −1, it has 3 Ga at 2.02 Å, where As had 4 Ga at 2.50 Å, and lies 0.7 Å off the site.", "These energies put the crystal 24 meV per atom above its competing phases of other formulas, which is within the functional's error, so it is taken as level with them, which narrows the chemical potentials' range or fixes them.", "At a charge of +1 the defect can capture an electron from the conduction-band bottom, which frees 0.24 eV. The atoms then move, by 1.2 amu^½ Å in mass-weighted distance, and give 0.04 eV to phonons, so the emission peaks at 0.20 eV. They relax too little within the cell for the phonons' energy to be told from noise, but by a classical estimate the band is 0.10 eV wide at half its height at 300 K. As it came, that energy is 20 meV, for a Huang–Rhys factor of 1.8, which is only for information. The two states' parabolas cross 0.27 eV up, which is the classical barrier to capture without light. Any error in HSE06's gap passes into these energies. With so little relaxation the barrier can't be told from noise either. In our tests in GaN, this method's emission peaks were 0.15 to 0.9 eV too low.", "The level (0/−1) lies inside r²SCAN's own conduction band, and would leave the gap if it moved with that edge to HSE06's. The charge 0 is stable by only 0.03 eV, which is within this method's error, so it may not be stable at all. Only the nearest neighbours are listed, so longer bonds may be left out.", "The remaining notes are on the crystal's structure and ground state.", "In r²SCAN+rVV10, a gap as narrow as this crystal's is often half the real one, or less."]}, "run_times": {"this_property": ["Our DFT code, r²SCAN single point, 2 runs (8 atoms): 6 s (54 k-points) and 9 s (256 k-points) on 4 vCPUs (AMD EPYC).", "Our DFT code, r²SCAN single point with band energies, 4 runs (8 atoms): from 7 s (108 k-points, bands at 3 k-points) to 15 s (108 k-points, bands at 51 k-points) on 4 vCPUs (AMD EPYC), summing to 39 s.", "Our DFT code, HSE06 single point with band energies, 2 runs (8 atoms, 5×5×5 k-mesh): 58 s (bands at 3 k-points) and 59 s (bands at 1 k-point) on 16 vCPUs (AMD EPYC).", "Our DFT code, r²SCAN DFPT permittivity and Born charges with their ground state (8 atoms, 54 k-points): 1.9 min on 4 vCPUs (AMD EPYC).", "Our DFT code, r²SCAN DFPT Γ-point phonons with their ground state (8 atoms, 54 k-points): 10 min on 4 vCPUs (AMD EPYC).", "pydefect, finite-size charge corrections, 9 runs: 2 to 3 s each on 4 vCPUs, summing to 19 s.", "Its runs, timed or not, include those on the perfect crystal, and any on an element, but not those behind its hull of competing phases."]}}